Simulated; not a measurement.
{"formula": "Mg3HfIn4", "space_group": "I4/mmm", "property": "Bader charges", "method": {"name": "r²SCAN, with Bader's analysis of the density", "program": "our DFT code", "known_error": "In our tests on over 100 crystals, our DFT code's and VASP's mean charges of an element differed by 0.01 e in the median, and by about 0.3 e at most, in perchlorates, where our DFT code's match a calculation with all the electrons."}, "notes": ["A Bader charge is not an oxidation state: in a salt it's usually smaller, and in an alloy it also counts how the atoms share the space.", "Our own script averages the atoms' charges, and gives any maximum of the density on a bond between two like atoms of a non-metal or metalloid to those atoms.", "Electrons between the atoms, as in an electride, count as an atom's unless the density has a maximum there.", "The values leave out spin–orbit coupling."], "values": {"mean_charges_e": {"Mg": 1.48, "Hf": 0.67, "In": -1.27}, "mean_basin_volumes_Å3": {"Mg": 7.4, "Hf": 21.7, "In": 32.9}}, "structure": {"cell": {"a": 4.486, "c": 17.437}, "sites": [["Mg", "2a", 0, 0, 0], ["Mg", "4e", 0, 0, 0.2525], ["Hf", "2b", 0, 0, 0.5], ["In", "8g", 0, 0.5, 0.1233]], "relaxed_in": "r²SCAN", "starting_structure": "a calculated one from the Alexandria database"}, "ground_state": {"method": "r²SCAN", "program": "our DFT code", "energy_above_hull_meV_per_atom": 55, "magnetic_order": "none"}, "notes_on_the_results": {"notes": ["The remaining notes are on the crystal's structure and ground state.", "The crystal's relaxation began in space group C2/m with 8 atoms in the primitive cell, and ended within 0.03 Å of the higher symmetry of space group I4/mmm."]}, "run_times": {"this_property": ["Our DFT code, r²SCAN single point with Bader charges (8 atoms, 576 k-points): 14 s on 16 vCPUs (AMD EPYC)."]}}